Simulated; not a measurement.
{"formula": "MoPt4Cu", "space_group": "C2/m", "property": "Bader charges", "method": {"name": "r²SCAN, with Bader's analysis of the density", "program": "our DFT code", "known_error": "In our tests on over 100 crystals, our DFT code's and VASP's mean charges of an element differed by 0.01 e in the median, and by about 0.3 e at most, in perchlorates, where our DFT code's match a calculation with all the electrons."}, "notes": ["A Bader charge is not an oxidation state: in a salt it's usually smaller, and in an alloy it also counts how the atoms share the space.", "Our own script averages the atoms' charges, and gives any maximum of the density on a bond between two like atoms of a non-metal or metalloid to those atoms.", "Electrons between the atoms, as in an electride, count as an atom's unless the density has a maximum there.", "The values leave out spin–orbit coupling."], "values": {"mean_charges_e": {"Mo": 1.12, "Pt": -0.39, "Cu": 0.43}, "mean_basin_volumes_Å3": {"Mo": 12.3, "Pt": 16.4, "Cu": 10.4}}, "structure": {"cell": {"a": 9.211, "b": 2.745, "c": 7.682, "beta": 114.61}, "sites": [["Mo", "2a", 0, 0, 0], ["Pt", "4i", 0.3341, 0, 0.169], ["Pt", "4i", 0.3391, 0, 0.6652], ["Cu", "2c", 0, 0, 0.5]], "relaxed_in": "r²SCAN", "starting_structure": "a calculated one from the Alexandria database"}, "ground_state": {"method": "r²SCAN", "program": "our DFT code", "energy_above_hull_meV_per_atom": 65, "magnetic_order": "none"}, "run_times": {"this_property": ["Our DFT code, r²SCAN single point with Bader charges (6 atoms, 972 k-points): 34 s on 4 vCPUs (AMD EPYC)."]}}